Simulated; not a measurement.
{"material": "amorphous Sb₃₅Te₆₅", "family": "selector and phase-change alloys", "design": {"base": "Te", "second": "Sb", "second_percent": 35, "third": null, "third_percent": 0, "fourth": null, "fourth_percent": 0}, "nominal_atomic_percent": {"Sb": 35.0, "Te": 65.0}, "method": "One cell of this glass, which learned potentials quenched from the melt and DFT then relaxed. One cell's values scatter about the glass's. The melts were cooled under a load, which was chosen to bring six trial glasses near their measured densities. So fast a quench leaves more disorder than a real glass has, and the composition may really crystallise or unmix. The cells were relaxed in r²SCAN+rVV10 at one k-point, without spin, first by VASP and then more tightly by our DFT code, which moved this cell's atoms by up to 0.52 Å. The density, the neighbours, the spectrum and HSE06's levels are our DFT code's, of the cells as it left them. The moduli, the formation energy and any dielectric constant are VASP's, of the cells as VASP had left them. A cell counts as relaxed if no force is over 0.15 eV/Å. A learned potential proposes how the ions follow a strain or a field, and directions in which it slides are pinned. That can leave one cell's modulus a fifth too high. The moduli are Voigt's averages, an upper bound. Neighbours are counted within 0.4 Å of the sum of their covalent radii but not across four-membered rings, and their means are over the atoms. The mean bond length averages each kind of bond's median. The formation energy is from the elements' crystals and molecules, whose runs had their own cutoff and k-meshes, with no correction. The electrons' responses are plain r²SCAN's. The spectrum is our DFT code's, of independent electrons on a 2×2×2 mesh, with the empty bands raised by HSE06's shift. Tauc's line is fitted where α is 100,000 to 400,000 per cm. The index is at 1550 nm, from that spectrum alone. The index leaves out the defects' absorption, below the Tauc gap or under 0.25 eV in r²SCAN. From that cut up to the foot of the range of Tauc's fit, or to 0.2 eV above the cut if that is higher, ε₂ is capped by a curve of Tauc's form, (1 − cut/E)², which is scaled to meet the spectrum there, so that ε₂ falls to zero with no step. That shape is a choice. The cut, and the share of ε₂ that the cap keeps, are the whole glass's. A nearly gapless cell's index can be a fifth from the others'. In plain r²SCAN this cell's gap is 0.30 eV at Γ, but 0.14 eV on the spectrum's mesh, so a gap at Γ overstates its band gap.", "check_against_measurements": {"summary": "Against measurements on chalcogenide films and glasses, this method's mean error, and its root-mean-square error in a change, were: density 3% low and 4% (32 cases, and 1 with no value); Young's modulus 14% low and 20% (32 cases); index 7% high and 11% (18 cases); dielectric constant κ 4% high and 24% (8 cases, and 2 with no value); Tauc gap 22% low and 29% (27 cases). Over amorphous materials of all sorts, they were 1% high and 2% for 50 bond lengths, and 1% high and 13% for 53 coordination numbers. Between like materials the Tauc gap did no better than predicting no change. There were too few cases to judge dielectric constant κ. No formation energy or thermal conductivity was compared. The check didn't have the cap on the spectrum, or our DFT code's relaxation, spectra and levels, so the errors with those are untested.", "properties": {"density": {"bar": "met", "least_change_taken_as_resolved": "10%"}, "Young's modulus": {"bar": "missed, with an error in a change of 20%, against a bar of 13% and 44% for predicting no change", "least_change_taken_as_resolved": "22%"}, "refractive index": {"bar": "missed, with an error in a change of 11%, against a bar of 3.5% and 22% for predicting no change", "least_change_taken_as_resolved": "13%"}, "mean bond length": {"bar": "missed, with an error in a change of 2.7% among films, against a bar of 2% and 22% for predicting no change", "least_change_taken_as_resolved": "4%"}, "mean coordination number": {"bar": "missed, with an error in a change of 13% (15% among films), against a bar of 10% and 69% for predicting no change", "least_change_taken_as_resolved": "17%"}}, "failed": {"Tauc gap, between like materials": "an error in a change of 29%, against a bar of 9% and 24% for predicting no change"}}, "atoms_in_the_cell": {"Sb": 34, "Te": 63}, "density_g_per_cm3": 5.92, "youngs_modulus_gpa": null, "mean_coordination": 2.68, "mean_bond_length_angstrom": 2.894, "formation_energy_ev_per_atom": 0.003, "refractive_index": 5.194, "tauc_gap_ev": 0.572, "bulk_modulus_gpa": null, "shear_modulus_gpa": null, "hse06_gap_between_levels_at_gamma_ev": 0.468, "failures": ["It gave no response to a field. As VASP had left it, its gap in r²SCAN is under 0.25 eV, which is too narrow for a finite field."], "structure_from_the_learned_potential": {"cubic_cell_side_angstrom": 14.87, "positions_angstrom": {"Sb": [[0.803, 5.08, 4.77], [1.588, 1.391, 13.487], [7.125, 3.27, 1.433], [10.97, 4.346, 13.956], [7.749, 13.991, 0.507], [3.604, 2.178, 9.831], [11.346, 4.345, 8.08], [1.78, 9.146, 9.078], [10.162, 14.639, 9.869], [2.428, 13.349, 10.13], [7.293, 6.637, 6.124], [7.844, 3.397, 10.124], [11.406, 7.945, 0.786], [14.344, 1.602, 2.265], [4.709, 9.663, 3.873], [9.207, 10.072, 4.28], [8.875, 7.261, 12.058], [5.723, 10.339, 14.548], [5.109, 6.303, 9.737], [3.465, 2.031, 2.962], [12.204, 8.705, 9.484], [12.283, 0.627, 13.356], [5.762, 10.263, 10.193], [11.574, 6.256, 5.831], [4.354, 6.036, 2.96], [4.337, 13.328, 2.156], [9.726, 10.987, 13.467], [3.967, 13.001, 6.308], [1.527, 10.377, 1.226], [14.225, 10.027, 5.959], [3.53, 4.321, 14.138], [14.178, 1.208, 9.785], [8.179, 13.826, 6.438], [12.335, 0.252, 6.178]], "Te": [[2.294, 6.39, 10.512], [9.251, 4.827, 5.11], [12.629, 10.442, 14.639], [11.877, 6.723, 12.793], [8.565, 8.564, 14.816], [5.382, 3.872, 11.552], [11.855, 10.625, 7.412], [5.788, 3.708, 3.98], [6.922, 7.669, 3.428], [12.441, 14.415, 1.602], [5.723, 5.754, 0.405], [1.248, 11.57, 7.478], [5.043, 13.249, 8.984], [13.607, 5.453, 9.455], [1.803, 0.463, 8.117], [13.012, 4.623, 3.932], [8.29, 4.499, 13.049], [14.048, 2.983, 14.616], [3.576, 8.455, 1.129], [9.384, 1.424, 7.287], [11.455, 13.016, 11.949], [4.029, 4.366, 7.717], [12.812, 13.73, 8.586], [8.432, 6.131, 9.185], [14.739, 14.25, 12.479], [0.578, 8.096, 3.37], [14.363, 10.051, 10.742], [6.068, 11.123, 6.025], [11.661, 8.886, 3.619], [4.792, 8.662, 7.95], [9.808, 9.757, 10.645], [13.599, 11.922, 3.91], [3.126, 10.362, 11.28], [9.037, 1.147, 13.723], [2.029, 4.437, 1.824], [11.747, 2.385, 11.072], [2.937, 7.868, 5.383], [2.527, 11.759, 3.683], [6.56, 11.531, 2.237], [3.867, 0.025, 12.078], [1.593, 14.839, 1.423], [8.702, 12.355, 8.79], [0.111, 6.604, 7.321], [10.336, 12.744, 4.946], [2.646, 7.013, 13.203], [1.301, 3.211, 11.175], [6.378, 2.745, 7.631], [14.251, 6.901, 1.08], [10.095, 5.184, 1.653], [3.281, 12.044, 14.41], [7.648, 0.491, 11.407], [1.754, 2.425, 5.292], [10.801, 1.914, 1.899], [8.416, 0.843, 2.944], [5.315, 0.078, 4.516], [5.129, 1.609, 0.273], [13.576, 2.664, 7.248], [6.029, 8.05, 12.106], [14.773, 8.692, 13.779], [9.96, 12.324, 1.18], [9.064, 8.741, 6.827], [7.093, 12.232, 12.815], [14.817, 14.245, 4.916]]}}, "structure_relaxed_by_dft": {"cubic_cell_side_angstrom": 15.061, "positions_angstrom": {"Sb": [[0.788, 5.214, 5.003], [1.653, 1.591, 13.491], [7.324, 3.252, 1.523], [11.076, 4.527, 14.153], [7.85, 14.179, 0.399], [3.925, 2.1, 9.681], [11.504, 4.302, 7.973], [1.335, 9.343, 9.403], [10.357, 14.686, 10.038], [2.41, 13.58, 10.201], [7.461, 6.584, 6.396], [8.084, 3.293, 10.107], [11.64, 8.102, 0.791], [14.614, 1.889, 1.933], [4.783, 9.83, 3.943], [9.234, 10.059, 4.322], [8.753, 7.573, 12.598], [5.821, 10.486, 14.773], [5.317, 6.002, 9.903], [3.539, 2.079, 2.898], [12.325, 9.158, 9.591], [12.446, 0.911, 13.459], [5.505, 10.011, 10.268], [11.741, 6.336, 5.872], [4.542, 6.077, 3.071], [4.415, 13.546, 2.227], [10.016, 11.233, 13.697], [4.127, 13.006, 6.489], [1.682, 10.559, 1.364], [14.095, 10.175, 5.955], [3.807, 4.297, 14.387], [14.223, 1.338, 9.725], [7.973, 13.689, 6.594], [12.697, 0.051, 6.185]], "Te": [[2.314, 6.045, 10.922], [9.388, 4.937, 5.105], [12.908, 10.855, 14.968], [11.987, 6.937, 13.026], [8.715, 8.839, 0.119], [5.658, 3.567, 11.645], [11.847, 11.035, 7.518], [5.887, 3.625, 3.991], [6.829, 7.754, 3.608], [12.742, 14.833, 1.473], [5.907, 5.836, 0.543], [1.189, 11.435, 7.489], [5.057, 13.328, 9.188], [13.563, 5.477, 9.523], [1.824, 0.436, 8.171], [13.244, 4.749, 4.021], [8.387, 4.842, 13.237], [14.203, 3.24, 14.538], [3.65, 8.572, 1.227], [9.411, 1.062, 7.08], [11.637, 13.3, 12.206], [4.355, 4.324, 7.74], [13.205, 13.901, 8.721], [8.304, 6.148, 9.295], [14.881, 14.72, 12.479], [0.63, 8.438, 3.568], [14.312, 10.583, 11.045], [6.1, 10.982, 6.297], [11.809, 9.14, 3.663], [4.348, 8.328, 8.224], [9.814, 9.989, 10.622], [13.704, 12.22, 4.013], [2.966, 10.435, 11.471], [9.111, 1.219, 13.814], [2.19, 4.28, 1.72], [11.751, 2.394, 11.047], [2.883, 8.084, 5.464], [2.569, 12.05, 3.769], [6.624, 11.766, 2.257], [3.83, 0.115, 12.145], [1.589, 0.126, 1.022], [8.87, 12.259, 9.196], [0.156, 6.584, 7.55], [10.04, 12.755, 4.979], [2.313, 6.703, 13.608], [1.518, 3.383, 10.661], [6.913, 2.558, 7.596], [14.539, 7.21, 1.182], [10.491, 5.508, 1.657], [3.443, 12.284, 14.719], [7.866, 0.431, 11.454], [1.832, 2.58, 5.254], [11.001, 1.875, 2.095], [8.584, 0.818, 2.969], [5.72, 14.869, 4.934], [5.33, 1.665, 0.302], [13.651, 2.6, 7.093], [5.845, 8.057, 12.408], [14.898, 9.042, 14.088], [10.14, 12.584, 1.127], [9.176, 8.779, 6.907], [7.261, 12.379, 13.083], [0.099, 14.438, 4.928]]}}, "structure_as_vasp_had_left_it": {"cubic_cell_side_angstrom": 15.041, "positions_angstrom": {"Sb": [[0.743, 5.193, 5.02], [1.661, 1.558, 13.508], [7.321, 3.271, 1.531], [11.064, 4.438, 14.164], [7.813, 14.154, 0.407], [3.84, 2.086, 9.658], [11.331, 4.419, 8.085], [1.425, 9.296, 9.307], [10.379, 14.704, 10.012], [2.422, 13.516, 10.198], [7.533, 6.556, 6.554], [8.044, 3.307, 10.155], [11.614, 8.067, 0.749], [14.572, 1.879, 1.967], [4.777, 9.799, 3.95], [9.216, 10.097, 4.301], [8.814, 7.51, 12.487], [5.741, 10.46, 14.705], [5.089, 5.97, 9.833], [3.537, 2.081, 2.934], [12.288, 9.127, 9.46], [12.46, 0.852, 13.456], [5.578, 10.013, 10.228], [11.7, 6.372, 5.911], [4.557, 6.065, 3.117], [4.399, 13.519, 2.215], [9.949, 11.216, 13.644], [4.095, 12.989, 6.472], [1.633, 10.538, 1.349], [14.03, 10.187, 5.882], [3.812, 4.323, 14.411], [14.273, 1.339, 9.727], [7.963, 13.714, 6.584], [12.712, 0.147, 6.193]], "Te": [[2.315, 6.092, 10.92], [9.377, 4.926, 5.119], [12.86, 10.774, 14.87], [12.018, 6.837, 13.026], [8.706, 8.788, 0.044], [5.587, 3.598, 11.631], [11.82, 11.147, 7.479], [5.909, 3.631, 4.025], [6.838, 7.735, 3.722], [12.714, 14.784, 1.472], [5.927, 5.861, 0.576], [1.189, 11.427, 7.435], [5.072, 13.316, 9.161], [13.488, 5.566, 9.598], [1.839, 0.375, 8.128], [13.174, 4.661, 4.116], [8.376, 4.803, 13.221], [14.204, 3.218, 14.528], [3.62, 8.541, 1.231], [9.346, 1.148, 7.097], [11.64, 13.262, 12.165], [4.158, 4.298, 7.686], [13.221, 13.878, 8.693], [8.809, 6.086, 9.257], [14.897, 14.616, 12.546], [0.588, 8.376, 3.563], [14.322, 10.443, 10.968], [6.114, 10.992, 6.261], [11.791, 9.165, 3.636], [4.414, 8.354, 8.132], [9.813, 9.981, 10.584], [13.669, 12.248, 3.947], [3.024, 10.42, 11.418], [9.122, 1.197, 13.82], [2.185, 4.307, 1.77], [11.789, 2.381, 11.045], [2.86, 8.033, 5.475], [2.546, 12.02, 3.756], [6.583, 11.688, 2.213], [3.842, 0.097, 12.124], [1.607, 0.139, 1.087], [8.861, 12.273, 9.158], [0.073, 6.626, 7.576], [10.045, 12.818, 4.954], [2.508, 6.885, 13.608], [1.425, 3.392, 10.682], [6.847, 2.583, 7.629], [14.528, 7.163, 1.16], [10.451, 5.458, 1.669], [3.373, 12.256, 14.677], [7.878, 0.422, 11.449], [1.797, 2.547, 5.258], [10.978, 1.86, 2.107], [8.548, 0.804, 2.973], [5.674, 14.85, 4.872], [5.31, 1.697, 0.296], [13.649, 2.644, 7.208], [5.911, 7.999, 12.301], [14.907, 8.982, 14.028], [10.105, 12.557, 1.113], [9.223, 8.813, 6.902], [7.19, 12.381, 13.038], [0.095, 14.465, 4.874]]}}, "notes_on_the_results": {"why_null": "Values of youngs_modulus_gpa, bulk_modulus_gpa and shear_modulus_gpa that aren't known to be sound are left out."}, "run_times": ["melt and quench on a learned NEP in LAMMPS, and an anneal on PET-MAD-S 1.6, 6 runs (97 to 102 atoms): 1,149 to 1,342 s each on 4 vCPUs (AMD EPYC).", "r²SCAN+rVV10 relaxation in our DFT code, 6 runs (97 to 102 atoms): 155 to 492 s each on 8 vCPUs (AMD EPYC, Intel Xeon).", "r²SCAN optical spectrum and HSE06 levels in our DFT code, 6 runs (97 to 102 atoms): 133 to 451 s each on 16 vCPUs (AMD EPYC, Intel Xeon)."]}